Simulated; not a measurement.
{"formula": "LiCoO2", "space_group": "R-3m", "property": "the elastic constants, and the bulk, shear and Young's moduli", "method": {"name": "small strains, starting from the crystal as relaxed in revPBE+D3", "program": "our DFT code", "run_in": "revPBE+D3", "as_run": ["Our DFT code strained the relaxed crystal, in revPBE+D3."], "in_general": "The cell is strained slightly along each independent direction, its atoms are relaxed, and the elastic constants are read from the stresses, in the ground state's own method and magnetic order. The moduli are Hill's means for a dense polycrystal at 0 K. They say how a perfect crystal gives at first, and nothing of when it yields or breaks. Our DFT code, VASP or ABINIT gives the forces and stresses, and our own scripts fit the constants to them. Outside our DFT code they also relax the atoms, and they correct VASP's stress for its cutoff."}, "notes": ["Our DFT code strained the relaxed crystal, in revPBE+D3."], "structure": {"cell": {"a": 2.823, "c": 13.741}, "sites": [["Li", "3a", 0, 0, 0], ["Co", "3b", 0, 0, 0.5], ["O", "6c", 0, 0, 0.2409]], "relaxed_in": "revPBE+D3", "starting_structure": "a measured one from the Crystallography Open Database"}, "values": {"bulk_modulus_in_GPa": 158, "shear_modulus_in_GPa": 98, "Young's_modulus_in_GPa": 243}, "notes_on_the_results": {"notes": ["Elastic constants in GPa (atoms relaxed under strains of about 1%, x along a and y in the plane of a and b): C₁₁ = 364, C₁₂ = 103, C₁₃ = 74.2, C₃₃ = 232, C₄₄ = 71.4, C₁₄ = 1.8.", "A polycrystal, by Hill's mean: bulk modulus 158 GPa, shear modulus 97.7 GPa, Young's modulus 243 GPa, Poisson's ratio 0.24."]}, "run_times": {"this_calculation": ["Our DFT code, revPBE+D3 relaxation in a fixed cell for the elastic constants, 4 runs (4 atoms, 500 k-points): from 3 s (3 steps) to 6 s (5 steps) on 4 vCPUs (Intel Xeon), summing to 18 s."]}}